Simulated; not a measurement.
{"formula": "CaMn3V4O12", "space_group": "C2/m", "property": "plasma frequency and Fermi velocity", "method": {"name": "r²SCAN+U (U = 1.7 eV on Mn and 1 eV on V)", "program": "The DFT code and BoltzTraP2 26.3.1", "known_error": "In our tests on 28 metals, its plasma frequencies missed the measured ones by 13% in the median and were mostly too high, most of all in the magnets Fe and FeSn, at 1.7 and 2.6 times the measured."}, "notes": ["BoltzTraP2 interpolated the bands from 12996 irreducible k-points. The sums over the Fermi surface are at 300 K, without spin–orbit coupling. The plasma frequency is Drude's, unscreened. All electrons are taken to have one mean free path λ, which isn't calculated. Correlations that make electrons heavier are left out.", "These figures depend on the U, and this method can leave a real Mott insulator metallic.", "These are the figures of the magnetic order that is given, and can change much with that order.", "The remaining notes are on the crystal's structure and ground state.", "r²SCAN+U can choose the wrong magnetic order, or give one to a crystal that really has none.", "With a U, an order of the d orbitals can distort a crystal far more than it really does."], "caution": "Some of these results are doubtful; see the notes after them.", "values": {"plasma_frequency_eV": 0.41, "rms_fermi_velocity_1e5_m_per_s": 1.48, "resistivity_times_mean_free_path_1e-16_ohm_m2": 476, "lowest_plasma_frequency_eV": 0.15, "highest_plasma_frequency_eV": 0.54, "resistivity_times_mean_free_path_along_best_axis_1e-16_ohm_m2": 280, "resistivity_times_mean_free_path_along_worst_axis_1e-16_ohm_m2": null, "spin_polarisation_of_current_percent": 100}, "structure": {"cell": {"a": 10.417, "b": 7.455, "c": 7.36, "beta": 134.71}, "sites": [["Ca", "2a", 0, 0, 0], ["Mn", "2b", 0, 0.5, 0], ["Mn", "2c", 0, 0, 0.5], ["Mn", "2d", 0, 0.5, 0.5], ["V", "4e", 0.25, 0.25, 0], ["V", "4f", 0.25, 0.25, 0.5], ["O", "4i", 0.3083, 0, 0.129], ["O", "4i", 0.3106, 0, 0.4937], ["O", "8j", 0.0026, 0.1786, 0.3067], ["O", "8j", 0.1824, 0.3032, 0.1745]], "relaxed_in": "r²SCAN+U (U = 1.7 eV on Mn and 1 eV on V)", "starting_structure": "a calculated one from the Materials Project"}, "ground_state": {"method": "r²SCAN+U", "program": "dft", "energy_above_hull_meV_per_atom": 25, "magnetic_order": "ferromagnetic", "kind_of_order_is_decided_in_this_method": false}, "notes_on_the_results": {"notes": ["The plasma frequency is 0.54 eV along a, 0.44 along b and 0.15 normal to the ab plane, with a root mean square of 0.41.", "The resistivity times λ is 280 × 10⁻¹⁶ Ω m² at 2° from a, 420 along b and 2900 at 2° from the normal to the ab plane, with a harmonic mean of 476. A product of over 999 isn't given as a value, since it is only rough, and the k-mesh's noise can make it far too low.", "The mean plasma frequency is 0.41 eV for the majority spin and 0.00 eV for the minority spin, which add in squares. In these sums the two spins have 0.03 and 0.00 states per eV and atom. With one relaxation time, the current's spin polarisation is 100%, in favour of the majority spin.", "A plasma frequency under 0.2 eV may be mostly the k-mesh's noise.", "In this method it has few carriers, whose number rests on a slight overlap of the bands, so these figures are only rough.", "The remaining notes are on the crystal's structure and ground state.", "The crystal's relaxation began in space group Im-3 with 20 atoms in the primitive cell, and didn't keep that symmetry.", "The crystal comes out as a metal with its U, which suits insulators: a U favours moments, and an order of charges or orbitals that would open a gap can be missed."]}, "run_times": {"this_property": ["r²SCAN+U single point with band energies, 52 runs (20 atoms, 480 k-points, spin-polarised): from 47 s (bands at 119 k-points) to 3.4 min (bands at 499 k-points) on 16 vCPUs, summing to 71 min.", "BoltzTraP2, band interpolation and Boltzmann transport, 4 runs (20 atoms, 8 bands): from 3 s (282 irreducible k-points) to 15 s (2,112 irreducible k-points) on 4 vCPUs (AMD EPYC), summing to 27 s.", "BoltzTraP2, band interpolation and Boltzmann transport, 2 runs (20 atoms, 8 bands): 91 s (6,014 irreducible k-points) and 6.9 min (12,996 irreducible k-points) on 32 vCPUs (AMD EPYC).", "Together these used 23 vCPU-hours."]}}